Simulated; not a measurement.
{"formula": "HgAs2", "space_group": "P-3m1", "property": "dielectric response", "method": {"name": "r²SCAN perturbation theory for the field, and r²SCAN+rVV10 finite displacements for the vibrations, at 0 K", "program": "dft", "known_error": "In our tests against measurements, in r²SCAN, electronic permittivities of main-group and closed-shell compounds were typically 4% too high (65 crystals), and static ones under 20 were 4% off (85, mostly measured at room temperature)."}, "notes": ["The indices and the reflectance, at normal incidence, hold well below the gap and above the vibrations, and the polarisability is by Clausius and Mossotti's relation. A single permittivity is a mean over directions, and the single index and the reflectance follow from the mean electronic permittivity. The principal indices are listed lowest first, and the birefringence is their spread.", "Tensors have x along a and y in the plane of a and b, and a Born tensor is that of the atom at its site's listed position, with a row for each direction of the field.", "The listed frequencies are harmonic, at Γ and transverse, with each degenerate set given once. Stability away from Γ wasn't calculated.", "The values leave out spin–orbit coupling.", "The remaining notes are on the crystal's structure and ground state.", "With spin–orbit coupling a gap in r²SCAN+rVV10 is usually too narrow, so it needn't be nearer the real one than the gap without."], "caution": "Some of these results are doubtful; see the notes after them.", "values": {"static_permittivity": 12.8, "electronic_permittivity": 12.7, "ionic_permittivity": 0.07, "refractive_index": 3.57, "principal_refractive_indices": [3.315, 3.687, 3.687], "birefringence": 0.371, "reflectance_below_the_gap": 0.316, "electronic_polarisability_Å3_per_formula_unit": 15.3, "static_permittivity_tensor": [[13.7, 0, 0], [0, 13.7, 0], [0, 0, 11.0]], "electronic_permittivity_tensor": [[13.6, 0, 0], [0, 13.6, 0], [0, 0, 11.0]], "born_charges_e": [{"site": "Hg", "mean": 0.01, "tensor": [[0.06, 0, 0], [0, 0.06, 0], [0, 0, -0.08]]}, {"site": "As", "mean": -0.01, "tensor": [[-0.03, 0, 0], [0, -0.03, 0], [0, 0, 0.04]]}], "infrared_active_frequencies_cm-1": [16, 44], "permittivity_that_each_adds": [0.06, 0.01], "other_optical_frequencies_cm-1": [246, 311], "highest_polar_longitudinal_frequency_cm-1": 44}, "structure": {"cell": {"a": 3.551, "c": 7.384}, "sites": [["Hg", "1a", 0, 0, 0], ["As", "2d", "1/3", "2/3", 0.4067]], "relaxed_in": "r²SCAN+rVV10", "starting_structure": "a calculated one from the Alexandria database"}, "ground_state": {"method": "r²SCAN+rVV10", "program": "dft", "energy_above_hull_meV_per_atom": 38, "magnetic_order": "none"}, "notes_on_the_results": {"notes": ["The least direct gap is only 1.09 eV in r²SCAN, whose gaps are usually too narrow, so the electronic permittivity and the figures that follow from it may be too large. In our tests r²SCAN's ε∞ was 7% above measurement in GaAs, but 29% in Cu₂O, whose band edge has d states.", "Of the 0.07 that the ions add to the mean permittivity, 0.06 comes from the vibration at 16 cm⁻¹ (kinetic energy 57% As and 43% Hg) and 0.01 from that at 44 cm⁻¹ (57% As and 43% Hg). The polar vibrations' mean frequency, weighted by what each adds and taken over inverse squares, is 16 cm⁻¹.", "The lowest optical vibration's kinetic energy is 57% As and 43% Hg, and the highest one's 100% As.", "The lowest frequency is too near zero to tell whether the crystal would distort, since for such a vibration a real one under 20 cm⁻¹ can't be told from an imaginary one.", "With so narrow a gap the electronic permittivity can be far off.", "The structure's symmetry forbids piezoelectricity.", "The remaining notes are on the crystal's structure and ground state.", "In r²SCAN+rVV10, a gap as narrow as this crystal's is often half the real one, or less."]}, "run_times": {"this_property": ["r²SCAN+rVV10 finite-difference Γ-point phonons with their ground state (3 atoms, 375 k-points): 18 s on 4 vCPUs (AMD EPYC 9R45).", "r²SCAN DFPT permittivity and Born charges with their ground state (3 atoms, 375 k-points, 1,536-point k-mesh for the density and further k-points of its own for the field's response): 6.7 min on 4 vCPUs (AMD EPYC 7R43).", "Together these used 28 vCPU-minutes."]}}